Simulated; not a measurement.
{"formula": "AgI", "space_group": "P6_3mc", "property": "phonon spectrum", "method": {"name": "harmonic phonons by finite displacements in r²SCAN+rVV10", "program": "The DFT code for the forces and phonopy 4.13 for the interpolation, with our own scripts for the force constants and sums", "known_error": "In our tests of r²SCAN on insulators without moments, the highest optical frequency at Γ, without any longitudinal shift, was typically 1.3% from the measured one (91 crystals) and the entropy at 298 K 1.2% (62), with nine in ten within about 6 and 4%, but one soft polar mode was 30% too low."}, "notes": ["The force constants are from frozen waves at 4 distinct wavevectors, on a superlattice that is at least 8 Å across.", "The LO–TO splitting is from Born charges and ε∞ found by perturbation theory with r²SCAN.", "The sums over the modes are given whether or not the crystal survives to each temperature, and leave out anharmonicity and thermal expansion.", "An instability between the calculated wavevectors could be missed, as could a weak one to a uniform strain.", "The Debye temperature is that of a Debye spectrum with the same mean frequency, and can lie far from the usual one, which rests on the sound waves.", "The dispersion's lines are in the reciprocal axes of the conventional cell, and run from Γ up to the wave that doubles the primitive cell. A point with * is interpolated, which is least sure for the lowest branches, and can make a real mode imaginary. At ζ = 0 the longitudinal modes have their shift for that direction. On a superlattice under 10 Å across, a low mode with * can be off by half or more, as one was in our test of HfVGe.", "The values leave out spin–orbit coupling.", "The remaining notes are on the crystal's structure and ground state.", "r²SCAN+rVV10 puts Cu's and Ag's filled d levels too high, so such a compound's gap is typically 1 to 2 eV too narrow, and can close.", "With spin–orbit coupling a gap in r²SCAN+rVV10 is usually too narrow, so it needn't be nearer the real one than the gap without."], "caution": "Some of these results are doubtful; see the notes after them.", "values": {"has_imaginary_modes": false, "highest_frequency_cm-1": 135, "optical_frequencies_at_gamma_cm-1": [16, 16, 31, 33, 33, 36, 36, 74, 74, 76, 76, 82, 83, 99, 99, 100, 100, 116, 122, 123, 135], "frequencies_at_zone_boundary_cm-1": {"A": [11, 11, 11, 11, 22, 22, 35, 35, 35, 35, 74, 74, 74, 74, 83, 83, 99, 99, 99, 99, 119, 119, 134, 134], "M": [18, 23, 33, 36, 39, 42, 47, 49, 53, 54, 62, 62, 84, 86, 106, 106, 107, 108, 112, 112, 129, 129, 131, 133], "L": [21, 21, 35, 35, 41, 41, 48, 48, 54, 54, 62, 62, 85, 85, 107, 107, 107, 107, 112, 112, 129, 129, 132, 132]}, "dispersion_cm-1": {"(ζ, 0, 0)": {"ζ = 0": [0, 0, 0, 16, 16, 31, 33, 33, 37, 37, 73, 75, 75, 82, 83, 95, 99, 99, 100, 100, 116, 122, 123, 135], "ζ = 1/8*": [8, 9, 17, 25, 27, 28, 34, 37, 42, 46, 70, 75, 77, 79, 91, 96, 99, 100, 101, 101, 117, 123, 125, 134], "ζ = 1/4*": [13, 20, 20, 27, 36, 39, 40, 44, 50, 56, 66, 71, 79, 81, 98, 99, 102, 103, 104, 104, 121, 126, 128, 133], "ζ = 3/8*": [17, 22, 29, 33, 38, 41, 45, 51, 52, 57, 63, 64, 82, 85, 103, 104, 105, 107, 109, 110, 126, 129, 130, 133], "ζ = 1/2": [18, 23, 33, 36, 39, 42, 47, 49, 53, 54, 62, 62, 84, 86, 106, 106, 107, 108, 112, 112, 129, 129, 131, 133]}, "(ζ, ζ, 0)": {"ζ = 0": [0, 0, 0, 16, 16, 31, 33, 33, 37, 37, 73, 75, 75, 82, 83, 95, 99, 99, 100, 100, 116, 122, 123, 135], "ζ = 1/6*": [22, 22, 26, 27, 40, 41, 44, 47, 48, 53, 63, 67, 84, 85, 98, 99, 104, 104, 106, 107, 123, 127, 129, 133], "ζ = 1/4*": [30, 31, 34, 35, 41, 46, 48, 50, 52, 52, 56, 57, 92, 94, 101, 102, 105, 107, 113, 113, 127, 129, 130, 132], "ζ = 1/3*": [36, 38, 38, 39, 39, 42, 49, 49, 50, 50, 57, 57, 98, 98, 102, 104, 104, 104, 115, 115, 130, 130, 130, 131], "ζ = 1/2": [18, 23, 33, 36, 39, 42, 47, 49, 53, 54, 62, 62, 84, 86, 106, 106, 107, 108, 112, 112, 129, 129, 131, 133]}, "(0, 0, ζ)": {"ζ = 0": [0, 0, 0, 16, 16, 31, 33, 33, 37, 37, 73, 73, 75, 75, 82, 83, 99, 99, 100, 100, 116, 123, 132, 135], "ζ = 1/8*": [3, 3, 6, 16, 16, 31, 34, 34, 36, 36, 74, 74, 75, 75, 83, 83, 99, 99, 100, 100, 117, 122, 132, 135], "ζ = 1/4*": [6, 6, 12, 14, 14, 29, 34, 34, 36, 36, 74, 74, 75, 75, 83, 83, 99, 99, 100, 100, 117, 122, 132, 135], "ζ = 3/8*": [8, 8, 13, 13, 17, 26, 35, 35, 36, 36, 74, 74, 75, 75, 83, 83, 99, 99, 100, 100, 118, 120, 133, 134], "ζ = 1/2": [11, 11, 11, 11, 22, 22, 35, 35, 35, 35, 74, 74, 74, 74, 83, 83, 99, 99, 99, 99, 119, 119, 134, 134]}}, "density_of_states": {"bin_width_cm-1": 10, "percent_of_modes": [0, 3, 8, 10, 14, 9, 4, 3, 5, 6, 17, 5, 9, 7]}, "mean_frequency_cm-1": 76, "mean_frequency_by_element_cm-1": {"Ag": 70, "I": 82}, "debye_temperature_of_the_mean_frequency_K": 145, "widest_gap_cm-1": 0, "zero_point_energy_meV_per_atom": 14.1, "vibrational_free_energy_meV_per_atom": {"50 K": 11, "100 K": 0, "200 K": -39, "298 K": -89, "600 K": -288, "1000 K": -613}, "vibrational_entropy_J_per_K_mol_atoms": {"50 K": 14.3, "100 K": 28.1, "200 K": 44.3, "298 K": 54.1, "600 K": 71.4, "1000 K": 84.1}, "isochoric_heat_capacity_J_per_K_mol_atoms": {"50 K": 16.8, "100 K": 22.2, "200 K": 24.2, "298 K": 24.6, "600 K": 24.9, "1000 K": 24.9}, "isochoric_specific_heat_at_298_K_J_per_g_K": 0.21, "mean_on_site_force_constant_N_per_m": {"Ag": 39, "I": 60}, "rms_displacement_along_one_axis_at_298_K_Å": {"Ag": 0.204, "I": 0.176}, "rms_displacement_along_one_axis_at_0_K_Å": {"Ag": 0.056, "I": 0.048}, "rms_displacement_by_axis_at_298_K_Å": {"Ag": {"c": 0.196, "perpendicular to c": 0.209}, "I": {"c": 0.163, "perpendicular to c": 0.182}}}, "measured": ["Measured on AgI (zincblende, F-43m): Debye temperature 134 K.", "Measured on AgI (phase not stated): Debye temperature 134 K.", "Measured on AgI (phase not stated): heat capacity 56.82 J/(mol K) (298 K).", "Measured on AgI (phase not stated): heat capacity 56.82 J/(mol K), or 28.41 J/(K·mol of atoms) (298 K).", "Measured on AgI (phase not stated): heat capacity 54.4 J/(mol K) (298 K).", "Measured on AgI (iodargyrite, P63mc): standard entropy 115.5 J/(mol K) (298 K).", "Measured on AgI (phase not stated): standard entropy 115.5 J/(mol K) (298 K).", "Measured on AgI (II): standard entropy 27.3 cal/(mol K) (298 K)."], "structure": {"cell": {"a": 4.443, "c": 14.875}, "sites": [["Ag", "2a", 0, 0, 0], ["Ag", "2b", "1/3", "2/3", 0.1027], ["I", "2a", 0, 0, 0.1923], ["I", "2b", "1/3", "2/3", 0.9102]], "relaxed_in": "r²SCAN+rVV10", "starting_structure": "a calculated one from the Materials Project"}, "ground_state": {"method": "r²SCAN+rVV10", "program": "dft", "energy_above_hull_meV_per_atom": 0, "magnetic_order": "none"}, "notes_on_the_results": {"notes": ["The optical frequencies at Γ are without the shift of the longitudinal modes, which takes none above the highest.", "The zone's boundary is listed only where a wave doubles the cell. The softest mode there has 52% of its kinetic energy on I and 48% on Ag, and moves the atoms mostly perpendicular to c.", "The spectrum has no gap wider than 6 cm⁻¹.", "The displacements are rough, since they rest on long waves that slide layers, chains or molecules past one another."]}, "run_times": {"this_property": ["r²SCAN+rVV10 single point (8 atoms, 192 k-points): 30 s on 4 vCPUs (Intel Xeon).", "r²SCAN+rVV10 single point, 28 runs: from 10 s (8 atoms, 192 k-points) to 67 s (16 atoms, 96 k-points) on 16 vCPUs, summing to 19 min.", "r²SCAN DFPT permittivity and Born charges with their ground state (8 atoms, 72 k-points, further k-points of its own for the field's response): 73 s on 4 vCPUs (Intel Xeon 6975P-C).", "phonopy, phonon spectrum and thermal properties from given force constants (8 atoms): 1 s on 4 vCPUs (AMD EPYC).", "phonopy, phonon density of states from given force constants (8 atoms): 1 s on 4 vCPUs (AMD EPYC).", "phonopy, phonon dispersion from given force constants (8 atoms): 1 s on 4 vCPUs (AMD EPYC).", "Together these used 5.2 vCPU-hours."]}}